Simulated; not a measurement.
{"formula": "AgCuF3", "space_group": "Pbam", "property": "a calculation that gave no result", "of": {"calculation": "magnetocrystalline anisotropy", "settings": {"functional": "r2SCAN", "self-consistent": false}}, "method": {"name": "magnetocrystalline anisotropy, for the crystal as relaxed in r²SCAN+U (U = 3 eV on Cu)", "program": "dft"}, "notes": ["The remaining notes are on the crystal's structure and ground state.", "In our tests on five chlorides and bromides, the gap in r²SCAN with a U was up to 1.5 eV too narrow. We have tested no fluoride, whose gap may be several eV too narrow.", "r²SCAN+U can choose the wrong magnetic order, or give one to a crystal that really has none.", "Where Cu is beyond divalent, the gap and the moments can be false: r²SCAN with a U gave both to LaCuO₃, whose films are paramagnetic metals (Wang et al., arXiv:2504.07369, 2025).", "With a U, an order of the d orbitals can distort a crystal far more than it really does."], "structure": {"cell": {"a": 5.561, "b": 5.728, "c": 3.916}, "sites": [["Ag", "2a", 0, 0, 0], ["Cu", "2d", 0, 0.5, 0.5], ["F", "2c", 0, 0.5, 0], ["F", "4h", 0.2051, 0.1642, 0.5]], "relaxed_in": "r²SCAN+U (U = 3 eV on Cu)", "starting_structure": "a calculated one from the Alexandria database"}, "ground_state": {"method": "r²SCAN+U", "program": "dft", "energy_above_hull_meV_per_atom": 5, "magnetic_order": "antiferromagnetic"}, "notes_on_the_results": {"notes": ["The anisotropy is not settled, since the spins' response to spin–orbit coupling could not be solved in second variation. Self-consistent runs, which don't need that response, weren't made.", "The remaining notes are on the crystal's structure and ground state.", "The crystal's relaxation began in space group P4/mbm with 10 atoms in the primitive cell, and didn't keep that symmetry.", "Another structure of this formula, one from our own calculations in space group Pnma, lies 5 meV per atom below the crystal."]}, "run_times": {"this_calculation": ["r²SCAN single point with force-theorem magnetic anisotropy, stopped by an error (20 atoms, 32 k-points, spin-polarised): 34 s on 16 vCPUs (Intel Xeon).", "r²SCAN single point (20 atoms, 32 k-points, spin-polarised): 21 s on 4 vCPUs (AMD EPYC).", "pymatgen, Ewald sums of magnetic dipoles: 1 s on 4 vCPUs (AMD EPYC).", "Together these used 11 vCPU-minutes."]}}